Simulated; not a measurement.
{"formula": "Pb5Ge3O11", "space_group": "P3", "property": "relaxed structure and ground state", "method": {"name": "vdW-DF-cx", "program": "VASP 6.6.1", "in_general": "The crystal is relaxed with density functional theory in VASP, a plane-wave PAW code, using vdW-DF-cx, a nonlocal van der Waals functional, with spin. DFT starts from a learned potential's guess (PET-MAD or PET-OMat) where that lies near the starting structure, and from the starting structure too where the guess goes far. A few collinear magnetic orders are tried wherever a moment survives, and the relaxation keeps the starting symmetry unless such an order lowers it. All this is at 0 K, for perfectly ordered crystals, without zero-point energy, spin–orbit coupling or a Hubbard U. VASP gives the energies, forces and stresses, and our own optimiser moves the atoms and the cell, with the stress corrected for the finite cutoff.", "caveats": ["Spin–orbit coupling, which is left out, may narrow this gap. In our tests on 186 insulators with lead, pooled over methods from PBE and r²SCAN to hybrids and G₀W₀, it took 0.3 eV off the gap in the median, and up to 1.4."]}, "structure": {"cell": {"a": 10.222, "c": 10.686}, "sites": [["Pb", "1a", 0, 0, 0], ["Pb", "1a", 0, 0, 0.3293], ["Pb", "1a", 0, 0, 0.6563], ["Pb", "1b", "1/3", "2/3", 0.3241], ["Pb", "1b", "1/3", "2/3", 0.6639], ["Pb", "1b", "1/3", "2/3", 0.9922], ["Pb", "3d", 0.3954, 0.066, 0.5101], ["Pb", "3d", 0.4106, 0.083, 0.1489], ["Pb", "3d", 0.4142, 0.3393, 0.8437], ["Ge", "3d", 0.0557, 0.7141, 0.1722], ["Ge", "3d", 0.0499, 0.3252, 0.8339], ["Ge", "3d", 0.0605, 0.7058, 0.4765], ["O", "3d", 0.0202, 0.6155, 0.3225], ["O", "3d", 0.0807, 0.8347, 0.8658], ["O", "3d", 0.1507, 0.5249, 0.8304], ["O", "3d", 0.1705, 0.4246, 0.1635], ["O", "3d", 0.1757, 0.1604, 0.4913], ["O", "3d", 0.1929, 0.1443, 0.1647], ["O", "3d", 0.1926, 0.4548, 0.48], ["O", "3d", 0.2904, 0.0502, 0.695], ["O", "3d", 0.3568, 0.0967, 0.9471], ["O", "3d", 0.4313, 0.4235, 0.0603], ["O", "3d", 0.4378, 0.4274, 0.5894]], "relaxed_in": "vdW-DF-cx", "starting_structure": "a measured one from the Crystallography Open Database", "before_relaxation": {"space_group": "P3", "cell": {"a": 10.229, "c": 10.663}, "sites": [["Pb", "1a", 0, 0, 0], ["Pb", "1a", 0, 0, 0.3237], ["Pb", "1a", 0, 0, 0.6526], ["Pb", "1b", "1/3", "2/3", 0.3255], ["Pb", "1b", "1/3", "2/3", 0.6631], ["Pb", "1b", "1/3", "2/3", 0.9866], ["Pb", "3d", 0.3967, 0.0619, 0.5056], ["Pb", "3d", 0.4098, 0.0801, 0.1395], ["Pb", "3d", 0.4155, 0.3394, 0.8396], ["Ge", "3d", 0.0526, 0.715, 0.1665], ["Ge", "3d", 0.0536, 0.3258, 0.8255], ["Ge", "3d", 0.0627, 0.7098, 0.4707], ["O", "3d", 0.0218, 0.6218, 0.3171], ["O", "3d", 0.0808, 0.8297, 0.8602], ["O", "3d", 0.1507, 0.5223, 0.8276], ["O", "3d", 0.1659, 0.4175, 0.1643], ["O", "3d", 0.1685, 0.1623, 0.491], ["O", "3d", 0.1873, 0.1429, 0.1617], ["O", "3d", 0.1933, 0.4562, 0.4816], ["O", "3d", 0.2938, 0.0454, 0.6898], ["O", "3d", 0.3482, 0.0913, 0.9431], ["O", "3d", 0.425, 0.4213, 0.0585], ["O", "3d", 0.4408, 0.4292, 0.5841]]}}, "values": {"volume_Å3_per_atom": 16.96, "density_g_per_cm3": 7.37, "formation_energy_eV_per_atom": -1.481, "band_gap_eV": 2.41, "least_direct_gap_eV": 2.47, "magnetic_order": "none"}, "measured": ["Measured at 298 K: a = 10.229 Å and c = 10.663 Å (Baikie et al., Acta Crystallographica B, 2010; COD 2104666). The relaxed volume is 0.1% larger. In the measured cell, the relaxed fractional coordinates put every atom within 0.10 Å of its measured place."], "notes_on_the_results": {"notes": ["Relaxed Pb₅Ge₃O₁₁: space group P3, 57 atoms in the primitive cell, 16.96 Å³ per atom, 7.37 g/cm³", "Neighbours: Pb1 has 6 O (3 at 2.50 and 3 at 2.64 Å). Pb2 has 6 O (3 at 2.44 and 3 at 2.50 Å) [PbO₆ trigonal prism]. Pb3 and Pb6 have 6 O (3 at 2.42 to 2.47 and 3 at 2.78 to 2.85 Å) [3 more O at 3.15 to 3.19 Å]. Pb4 has 9 O (3 at 2.53, 3 at 2.78 and 3 at 2.97 Å). Pb5 and Pb9 have 6 O at 2.24 to 3.02 Å [more O from 3.22 Å]. Pb7 has 4 O (1 at 2.22, 2 at 2.31 and 1 at 2.86 Å) [PbO₃ trigonal pyramid; 1 more O at 3.28 Å]. Pb8 has 4 O at 2.25 to 2.60 Å [PbO₄, all to one side, with angles of 77 to 160°]. Ge1, Ge2 and Ge3 have 4 O at 1.74 to 1.83 Å [GeO₄ tetrahedron, angles 102 to 116°]. O1 has 2 Ge at 1.83 Å (125° apart) and 1 Pb at 2.97 Å. O2 and O11 have 1 Ge at 1.75 to 1.77 Å and 2 Pb (1 at 2.24 to 2.31 and 1 at 2.64 to 2.83 Å). O3, O6 and O7 have 1 Ge at 1.75 to 1.79 Å and 3 Pb at 2.31 to 2.74 Å. O4 and O8 have 1 Ge at 1.77 Å and 3 Pb (1 at 2.22 to 2.27 and 2 at 2.78 to 3.02 Å). O5 has 1 Ge at 1.74 Å and 3 Pb (1 at 2.44, 1 at 2.47 and 1 at 2.86 Å). O9 and O10 have 1 Ge at 1.76 to 1.78 Å and 2 Pb at 2.25 to 2.50 Å. The shortest Ge–Ge distance is 3.25 Å, Pb–Ge 3.41 Å and Pb–Pb 3.49 Å.", "Formation energy: −1.481 eV per atom, from fcc Pb (space group Fm-3m), Ge (space group Fd-3m) and O₂ molecules.", "Magnetism: no moments survive from a start with parallel spins.", "Band gap (vdW-DF-cx): 2.41 eV, indirect, from A to L. The least direct gap is 2.47 eV, at L. Spin–orbit coupling, which is left out, may narrow this gap. In our tests on 186 insulators with lead, pooled over methods from PBE and r²SCAN to hybrids and G₀W₀, it took 0.3 eV off the gap in the median, and up to 1.4."]}, "run_times": {"this_calculation": ["The learned potential PET-MAD, first guess at the structure, which DFT may not use (57 atoms): 19 s on 4 vCPUs (Intel Xeon).", "VASP, vdW-DF-cx single point, 2 runs (57 atoms): 9.4 min (9 k-points, spin-polarised, light settings) and 29 min (3×3×3 k-mesh) on 32 vCPUs.", "The learned potential PET-OMat, finite-difference Hessian to precondition DFT's relaxation (57 atoms): 23 s on 4 vCPUs (Intel Xeon).", "VASP, vdW-DF-cx relaxation (57 atoms, 9 k-points, 5 steps): 29 min on 32 vCPUs (Intel Xeon).", "VASP, vdW-DF-cx single point with band energies (57 atoms, 12 k-points, bands at 30 k-points): 38 min on 32 vCPUs (Intel Xeon).", "Together these used 56 vCPU-hours."]}}